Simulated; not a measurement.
{"series": "ZrO2 with n Y on cation sites and n Ta on cation sites, in a cell of 32 formula units, stress-free", "what_changes": "the number n", "about": "These values are gathered from the members' own records, and the series may have further members that aren't given here. A pair of members is compared in the methods that have both. The methods disagree on it if two put it in opposite orders, each by more than any stated margin, and it's otherwise too close to tell if one is within that margin. Signs are counted likewise. A percentage is null where the mean size is within the margin. Agreement between methods doesn't show that they're right.", "quantities": [{"quantity": "the monoclinic (P2₁/c) phase's energy over the polar phase's, in meV per formula unit", "methods_and_checks": ["DFT, from structures that the learned potential PET-MAD proposed. Each semilocal functional has its own relaxations, and any other method is a single point on those of r²SCAN+rVV10. The nearest checks against measurements follow, for r²SCAN+rVV10. The tetragonal phase's energy over the monoclinic's at 0 K, against the heats of that change in hot HfO2 and ZrO2: 28% too high on 2 values (mark 30%); the change is 98% off. This missed our marks. Whether the dopants with which one lab found a high remanent polarisation (Y, La, Sr, Ba, Nd, Sm and Er) favour polar over monoclinic HfO2, at 6.25%, more than those with a low one (Al, Ga, In, Mg, Co and Ni): 42 of 42 pairs go the right way. This met our marks. The order within either group wasn't tested. Which way HfO2's phases move with more Y, Sr, Ba, Mg or Ce, against experiment: 5 of 6 go the right way. This met our marks. The wrong one is Mg's."], "members": [{"member": "n = 0 (Zr32O64)", "r²SCAN+rVV10": -34.2, "r²SCAN": -50.4, "PBEsol": -52.7, "LDA": -39.5, "HSE06": -62.7, "RPA@r²SCAN": -39.3}, {"member": "n = 1 (Zr30YTaO64)", "r²SCAN+rVV10": -31.6, "r²SCAN": -47.3, "PBEsol": -50.0, "LDA": -37.1, "HSE06": -58.6}, {"member": "n = 2 (Zr28Y2Ta2O64)", "r²SCAN+rVV10": -28.4, "r²SCAN": -44.2, "PBEsol": -46.9, "LDA": -33.8, "HSE06": -55.5}, {"member": "n = 4 (Zr24Y4Ta4O64)", "r²SCAN+rVV10": -17.7, "r²SCAN": -32.5, "PBEsol": -36.7, "LDA": -24.1, "HSE06": -42.6}], "agreement": {"margin": 2.0, "all methods": {"on_each_member's_sign": {"agree": 4, "disagree": 0}, "on_each_pair's_order": {"agree": 6, "disagree": 0}}, "r²SCAN against r²SCAN+rVV10": {"on_each_member's_sign": {"agree": 4, "disagree": 0}, "on_each_pair's_order": {"agree": 6, "disagree": 0}, "mean_difference": -15.6, "mean_absolute_difference_as_percent_of_the_mean_size": 55.9, "mean_absolute_difference_in_changes_between_members_as_percent_of_their_mean_size": 8.2}, "PBEsol against r²SCAN+rVV10": {"on_each_member's_sign": {"agree": 4, "disagree": 0}, "on_each_pair's_order": {"agree": 6, "disagree": 0}, "mean_difference": -18.6, "mean_absolute_difference_as_percent_of_the_mean_size": 66.5, "mean_absolute_difference_in_changes_between_members_as_percent_of_their_mean_size": 3.4}, "LDA against r²SCAN+rVV10": {"on_each_member's_sign": {"agree": 4, "disagree": 0}, "on_each_pair's_order": {"agree": 6, "disagree": 0}, "mean_difference": -5.65, "mean_absolute_difference_as_percent_of_the_mean_size": 20.2, "mean_absolute_difference_in_changes_between_members_as_percent_of_their_mean_size": 6.5}, "HSE06 against r²SCAN+rVV10": {"on_each_member's_sign": {"agree": 4, "disagree": 0}, "on_each_pair's_order": {"agree": 6, "disagree": 0}, "mean_difference": -26.9, "mean_absolute_difference_as_percent_of_the_mean_size": 96.1, "mean_absolute_difference_in_changes_between_members_as_percent_of_their_mean_size": 20.7}}}, {"quantity": "the tetragonal (P4₂/nmc) phase's energy over the polar phase's, in meV per formula unit", "methods_and_checks": ["DFT, from structures that the learned potential PET-MAD proposed. Each semilocal functional has its own relaxations, and any other method is a single point on those of r²SCAN+rVV10. The nearest checks against measurements follow, for r²SCAN+rVV10. The tetragonal phase's energy over the monoclinic's at 0 K, against the heats of that change in hot HfO2 and ZrO2: 28% too high on 2 values (mark 30%); the change is 98% off. This missed our marks. Whether the dopants with which one lab found a high remanent polarisation (Y, La, Sr, Ba, Nd, Sm and Er) favour polar over monoclinic HfO2, at 6.25%, more than those with a low one (Al, Ga, In, Mg, Co and Ni): 42 of 42 pairs go the right way. This met our marks. The order within either group wasn't tested. Which way HfO2's phases move with more Y, Sr, Ba, Mg or Ce, against experiment: 5 of 6 go the right way. This met our marks. The wrong one is Mg's."], "members": [{"member": "n = 0 (Zr32O64)", "r²SCAN+rVV10": 26.8, "r²SCAN": 30.4, "PBEsol": 26.0, "LDA": 10.1, "HSE06": 31.7, "RPA@r²SCAN": 24.3}, {"member": "n = 1 (Zr30YTaO64)", "r²SCAN+rVV10": 24.0, "r²SCAN": 27.3, "PBEsol": 23.7, "LDA": 8.3, "HSE06": 29.1}, {"member": "n = 2 (Zr28Y2Ta2O64)", "r²SCAN+rVV10": 16.9, "r²SCAN": 19.5, "PBEsol": 17.7, "LDA": 2.9, "HSE06": 21.6}, {"member": "n = 4 (Zr24Y4Ta4O64)", "r²SCAN+rVV10": -11.7, "r²SCAN": -9.7, "PBEsol": -7.9, "LDA": -19.0, "HSE06": -7.0}], "agreement": {"margin": 2.0, "all methods": {"on_each_member's_sign": {"agree": 4, "disagree": 0}, "on_each_pair's_order": {"agree": 5, "disagree": 0, "too_close_to_tell": 1}}, "r²SCAN against r²SCAN+rVV10": {"on_each_member's_sign": {"agree": 4, "disagree": 0}, "on_each_pair's_order": {"agree": 6, "disagree": 0}, "mean_difference": 2.88, "mean_absolute_difference_as_percent_of_the_mean_size": 14.5, "mean_absolute_difference_in_changes_between_members_as_percent_of_their_mean_size": 4.5}, "PBEsol against r²SCAN+rVV10": {"on_each_member's_sign": {"agree": 4, "disagree": 0}, "on_each_pair's_order": {"agree": 6, "disagree": 0}, "mean_difference": 0.875, "mean_absolute_difference_as_percent_of_the_mean_size": 7.2, "mean_absolute_difference_in_changes_between_members_as_percent_of_their_mean_size": 12.2}, "LDA against r²SCAN+rVV10": {"on_each_member's_sign": {"agree": 4, "disagree": 0}, "on_each_pair's_order": {"agree": 5, "disagree": 0, "too_close_to_tell": 1}, "mean_difference": -13.4, "mean_absolute_difference_as_percent_of_the_mean_size": 67.6, "mean_absolute_difference_in_changes_between_members_as_percent_of_their_mean_size": 24.4}, "HSE06 against r²SCAN+rVV10": {"on_each_member's_sign": {"agree": 4, "disagree": 0}, "on_each_pair's_order": {"agree": 6, "disagree": 0}, "mean_difference": 4.85, "mean_absolute_difference_as_percent_of_the_mean_size": 24.4, "mean_absolute_difference_in_changes_between_members_as_percent_of_their_mean_size": 1.1}}}, {"quantity": "the polar phase's gap, in eV", "methods_and_checks": ["DFT, from structures that the learned potential PET-MAD proposed. Each semilocal functional has its own relaxations, and any other method is a single point on those of r²SCAN+rVV10. The gap counts a defect's level. The nearest checks against measurements follow. The HSE06 gap, against a film of Hf0.5Zr0.5O2: 6% too high on 1 value (mark 10%). This met our marks."], "members": [{"member": "n = 0 (Zr32O64)", "r²SCAN+rVV10": 4.4, "r²SCAN": 4.4, "PBEsol": 3.87, "LDA": 3.9, "HSE06": 5.52, "G₀W₀@r²SCAN": 5.76}, {"member": "n = 1 (Zr30YTaO64)", "r²SCAN+rVV10": 4.14, "r²SCAN": 4.15, "PBEsol": 3.64, "LDA": 3.63, "HSE06": 5.26}, {"member": "n = 2 (Zr28Y2Ta2O64)", "r²SCAN+rVV10": 4.15, "r²SCAN": 4.16, "PBEsol": 3.64, "LDA": 3.65, "HSE06": 5.27}, {"member": "n = 4 (Zr24Y4Ta4O64)", "r²SCAN+rVV10": 4.08, "r²SCAN": 4.1, "PBEsol": 3.57, "LDA": 3.56, "HSE06": 5.19}], "agreement": {"margin": 0.03, "all methods": {"on_each_member's_sign": {"agree": 4, "disagree": 0}, "on_each_pair's_order": {"agree": 5, "disagree": 0, "too_close_to_tell": 1}}, "r²SCAN against r²SCAN+rVV10": {"on_each_member's_sign": {"agree": 4, "disagree": 0}, "on_each_pair's_order": {"agree": 5, "disagree": 0, "too_close_to_tell": 1}, "mean_difference": 0.01, "mean_absolute_difference_as_percent_of_the_mean_size": 0.2, "mean_absolute_difference_in_changes_between_members_as_percent_of_their_mean_size": 6.2}, "PBEsol against r²SCAN+rVV10": {"on_each_member's_sign": {"agree": 4, "disagree": 0}, "on_each_pair's_order": {"agree": 5, "disagree": 0, "too_close_to_tell": 1}, "mean_difference": -0.513, "mean_absolute_difference_as_percent_of_the_mean_size": 12.2, "mean_absolute_difference_in_changes_between_members_as_percent_of_their_mean_size": 9.3}, "LDA against r²SCAN+rVV10": {"on_each_member's_sign": {"agree": 4, "disagree": 0}, "on_each_pair's_order": {"agree": 5, "disagree": 0, "too_close_to_tell": 1}, "mean_difference": -0.508, "mean_absolute_difference_as_percent_of_the_mean_size": 12.1, "mean_absolute_difference_in_changes_between_members_as_percent_of_their_mean_size": 7.2}, "HSE06 against r²SCAN+rVV10": {"on_each_member's_sign": {"agree": 4, "disagree": 0}, "on_each_pair's_order": {"agree": 5, "disagree": 0, "too_close_to_tell": 1}, "mean_difference": 1.12, "mean_absolute_difference_as_percent_of_the_mean_size": 26.7, "mean_absolute_difference_in_changes_between_members_as_percent_of_their_mean_size": 3.1}}}, {"quantity": "the barrier to uniform reversal by the tetragonal structure, in meV per formula unit", "methods_and_checks": ["DFT, from structures that the learned potential PET-MAD proposed. Each semilocal functional has its own relaxations, and any other method is a single point on those of r²SCAN+rVV10. A barrier is its top over the starting state, so it leaves out the larger climb from any lower structure on the way. Barriers have no measured values. The nearest checks against measurements follow, for r²SCAN+rVV10. The steepest slope of a uniform reversal's energy against its polarisation, on the route where it's least, against the coercive fields along c of (111) HfO2 films with Ce, Y or Zr: 7.7 times as large on 5 values (mark 50%). This missed our marks. Films switch by nuclei and moving walls."], "members": [{"member": "n = 0 (Zr32O64)", "r²SCAN+rVV10": 42.2, "r²SCAN": 40.8, "PBEsol": 41.5, "LDA": 39.0, "HSE06": 41.1, "RPA@r²SCAN": 45.6}, {"member": "n = 1 (Zr30YTaO64)", "r²SCAN+rVV10": 39.0, "r²SCAN": 37.6, "PBEsol": 38.7, "LDA": 36.3, "HSE06": 37.9}, {"member": "n = 2 (Zr28Y2Ta2O64)", "r²SCAN+rVV10": 35.4, "r²SCAN": 33.7, "PBEsol": 35.2, "LDA": 32.9, "HSE06": 34.4}, {"member": "n = 4 (Zr24Y4Ta4O64)", "r²SCAN+rVV10": 30.6, "r²SCAN": 27.9, "PBEsol": 31.5, "LDA": 30.4, "HSE06": 28.8}], "agreement": {"margin": 2.0, "all methods": {"on_each_member's_sign": {"agree": 4, "disagree": 0}, "on_each_pair's_order": {"agree": 6, "disagree": 0}}, "r²SCAN against r²SCAN+rVV10": {"on_each_member's_sign": {"agree": 4, "disagree": 0}, "on_each_pair's_order": {"agree": 6, "disagree": 0}, "mean_difference": -1.8, "mean_absolute_difference_as_percent_of_the_mean_size": 4.9, "mean_absolute_difference_in_changes_between_members_as_percent_of_their_mean_size": 10.9}, "PBEsol against r²SCAN+rVV10": {"on_each_member's_sign": {"agree": 4, "disagree": 0}, "on_each_pair's_order": {"agree": 6, "disagree": 0}, "mean_difference": -0.075, "mean_absolute_difference_as_percent_of_the_mean_size": 1.4, "mean_absolute_difference_in_changes_between_members_as_percent_of_their_mean_size": 12.8}, "LDA against r²SCAN+rVV10": {"on_each_member's_sign": {"agree": 4, "disagree": 0}, "on_each_pair's_order": {"agree": 6, "disagree": 0}, "mean_difference": -2.15, "mean_absolute_difference_as_percent_of_the_mean_size": 5.8, "mean_absolute_difference_in_changes_between_members_as_percent_of_their_mean_size": 24.0}, "HSE06 against r²SCAN+rVV10": {"on_each_member's_sign": {"agree": 4, "disagree": 0}, "on_each_pair's_order": {"agree": 6, "disagree": 0}, "mean_difference": -1.25, "mean_absolute_difference_as_percent_of_the_mean_size": 3.4, "mean_absolute_difference_in_changes_between_members_as_percent_of_their_mean_size": 6.3}}}, {"quantity": "the barrier to uniform reversal across the cation planes, in meV per formula unit", "methods_and_checks": ["DFT, from structures that the learned potential PET-MAD proposed. Each semilocal functional has its own relaxations, and any other method is a single point on those of r²SCAN+rVV10. A barrier is its top over the starting state, so it leaves out the larger climb from any lower structure on the way. Barriers have no measured values. The nearest checks against measurements follow, for r²SCAN+rVV10. The steepest slope of a uniform reversal's energy against its polarisation, on the route where it's least, against the coercive fields along c of (111) HfO2 films with Ce, Y or Zr: 7.7 times as large on 5 values (mark 50%). This missed our marks. Films switch by nuclei and moving walls."], "members": [{"member": "n = 0 (Zr32O64)", "r²SCAN+rVV10": 129.1, "r²SCAN": 142.4, "PBEsol": 134.8, "LDA": 130.7, "HSE06": 163.8, "RPA@r²SCAN": 144.0}, {"member": "n = 1 (Zr30YTaO64)", "r²SCAN+rVV10": 130.0, "r²SCAN": 143.0, "PBEsol": 135.1, "LDA": 131.4, "HSE06": 164.0}, {"member": "n = 2 (Zr28Y2Ta2O64)", "r²SCAN+rVV10": 126.5, "r²SCAN": 138.7, "PBEsol": 131.6, "LDA": 128.8, "HSE06": 159.7}, {"member": "n = 4 (Zr24Y4Ta4O64)", "r²SCAN+rVV10": 124.4, "r²SCAN": 135.7, "PBEsol": 127.9, "LDA": 126.3, "HSE06": 155.0}], "agreement": {"margin": 2.0, "all methods": {"on_each_member's_sign": {"agree": 4, "disagree": 0}, "on_each_pair's_order": {"agree": 4, "disagree": 0, "too_close_to_tell": 2}}, "r²SCAN against r²SCAN+rVV10": {"on_each_member's_sign": {"agree": 4, "disagree": 0}, "on_each_pair's_order": {"agree": 5, "disagree": 0, "too_close_to_tell": 1}, "mean_difference": 12.4, "mean_absolute_difference_as_percent_of_the_mean_size": 9.8, "mean_absolute_difference_in_changes_between_members_as_percent_of_their_mean_size": 35.1}, "PBEsol against r²SCAN+rVV10": {"on_each_member's_sign": {"agree": 4, "disagree": 0}, "on_each_pair's_order": {"agree": 5, "disagree": 0, "too_close_to_tell": 1}, "mean_difference": 4.85, "mean_absolute_difference_as_percent_of_the_mean_size": 3.8, "mean_absolute_difference_in_changes_between_members_as_percent_of_their_mean_size": 34.0}, "LDA against r²SCAN+rVV10": {"on_each_member's_sign": {"agree": 4, "disagree": 0}, "on_each_pair's_order": {"agree": 4, "disagree": 0, "too_close_to_tell": 2}, "mean_difference": 1.8, "mean_absolute_difference_as_percent_of_the_mean_size": 1.4, "mean_absolute_difference_in_changes_between_members_as_percent_of_their_mean_size": 15.5}, "HSE06 against r²SCAN+rVV10": {"on_each_member's_sign": {"agree": 4, "disagree": 0}, "on_each_pair's_order": {"agree": 5, "disagree": 0, "too_close_to_tell": 1}, "mean_difference": 33.1, "mean_absolute_difference_as_percent_of_the_mean_size": 26.0, "mean_absolute_difference_in_changes_between_members_as_percent_of_their_mean_size": 67.5}}}, {"quantity": "the barrier on the lowest free path found, in meV per formula unit", "methods_and_checks": ["DFT, from structures that the learned potential PET-MAD proposed. Each semilocal functional has its own relaxations, and any other method is a single point on those of r²SCAN+rVV10. A barrier is its top over the starting state, so it leaves out the larger climb from any lower structure on the way. On a free path the rows of atoms needn't reverse in step, so its barrier depends on the cell's size. The main method is r²SCAN+rVV10. The other methods have only the saddle that is highest in the main one. Barriers have no measured values. The nearest checks against measurements follow, for r²SCAN+rVV10. The steepest slope of a uniform reversal's energy against its polarisation, on the route where it's least, against the coercive fields along c of (111) HfO2 films with Ce, Y or Zr: 7.7 times as large on 5 values (mark 50%). This missed our marks. Films switch by nuclei and moving walls."], "members": [{"member": "n = 0 (Zr32O64)", "note": "Its rows are in step at its top.", "r²SCAN+rVV10": 42.2, "r²SCAN": 40.8, "PBEsol": 41.6, "LDA": 38.3, "HSE06": 40.9}, {"member": "n = 1 (Zr30YTaO64)", "r²SCAN+rVV10": 33.7, "r²SCAN": 33.4, "PBEsol": 33.1, "LDA": 28.4, "HSE06": 33.3}, {"member": "n = 2 (Zr28Y2Ta2O64)", "r²SCAN+rVV10": 31.6, "r²SCAN": 30.3, "PBEsol": 31.7, "LDA": 28.5, "HSE06": 30.7}, {"member": "n = 4 (Zr24Y4Ta4O64)", "r²SCAN+rVV10": 17.8, "r²SCAN": 14.6, "PBEsol": 20.2, "LDA": 20.1, "HSE06": 14.3}], "agreement": {"margin": 2.0, "all methods": {"on_each_member's_sign": {"agree": 4, "disagree": 0}, "on_each_pair's_order": {"agree": 5, "disagree": 0, "too_close_to_tell": 1}}, "r²SCAN against r²SCAN+rVV10": {"on_each_member's_sign": {"agree": 4, "disagree": 0}, "on_each_pair's_order": {"agree": 6, "disagree": 0}, "mean_difference": -1.55, "mean_absolute_difference_as_percent_of_the_mean_size": 4.9, "mean_absolute_difference_in_changes_between_members_as_percent_of_their_mean_size": 11.7}, "PBEsol against r²SCAN+rVV10": {"on_each_member's_sign": {"agree": 4, "disagree": 0}, "on_each_pair's_order": {"agree": 5, "disagree": 0, "too_close_to_tell": 1}, "mean_difference": 0.325, "mean_absolute_difference_as_percent_of_the_mean_size": 3.0, "mean_absolute_difference_in_changes_between_members_as_percent_of_their_mean_size": 12.9}, "LDA against r²SCAN+rVV10": {"on_each_member's_sign": {"agree": 4, "disagree": 0}, "on_each_pair's_order": {"agree": 5, "disagree": 0, "too_close_to_tell": 1}, "mean_difference": -2.5, "mean_absolute_difference_as_percent_of_the_mean_size": 11.7, "mean_absolute_difference_in_changes_between_members_as_percent_of_their_mean_size": 31.3}, "HSE06 against r²SCAN+rVV10": {"on_each_member's_sign": {"agree": 4, "disagree": 0}, "on_each_pair's_order": {"agree": 6, "disagree": 0}, "mean_difference": -1.53, "mean_absolute_difference_as_percent_of_the_mean_size": 4.9, "mean_absolute_difference_in_changes_between_members_as_percent_of_their_mean_size": 12.9}}}, {"quantity": "the polarisation that reverses by the tetragonal structure, in μC/cm²", "methods_and_checks": ["DFT, from structures that the learned potential PET-MAD proposed. Each semilocal functional has its own relaxations, and any other method is a single point on those of r²SCAN+rVV10. The nearest checks against measurements follow, for r²SCAN+rVV10. The polarisation by the tetragonal route, against spontaneous ones inferred from Y-doped HfO2 films: 12% off on 3 values (mark 20%). This met our marks. That polarisation, against √3 times the remanent one of (111) HfO2 films with Ce, Y or Zr: 2.1 times as large on 5 values (mark 20%); the changes are 46% off; 2 of 2 go the right way. This missed our marks. A remanent value counts only the part of a film that is polar and switches."], "members": [{"member": "n = 0 (Zr32O64)", "r²SCAN+rVV10": 53.7, "r²SCAN": 51.7, "PBEsol": 54.5, "LDA": 56.4}, {"member": "n = 1 (Zr30YTaO64)", "r²SCAN+rVV10": 53.3, "r²SCAN": 51.2, "PBEsol": 54.0, "LDA": 56.1}, {"member": "n = 2 (Zr28Y2Ta2O64)", "r²SCAN+rVV10": 52.9, "r²SCAN": 50.8, "PBEsol": 53.7, "LDA": 55.8}, {"member": "n = 4 (Zr24Y4Ta4O64)", "r²SCAN+rVV10": 52.2, "r²SCAN": 49.7, "PBEsol": 53.0, "LDA": 55.3}], "agreement": {"margin": 0.3, "all methods": {"on_each_member's_sign": {"agree": 4, "disagree": 0}, "on_each_pair's_order": {"agree": 4, "disagree": 0, "too_close_to_tell": 2}}, "r²SCAN against r²SCAN+rVV10": {"on_each_member's_sign": {"agree": 4, "disagree": 0}, "on_each_pair's_order": {"agree": 6, "disagree": 0}, "mean_difference": -2.17, "mean_absolute_difference_as_percent_of_the_mean_size": 4.1, "mean_absolute_difference_in_changes_between_members_as_percent_of_their_mean_size": 30.6}, "PBEsol against r²SCAN+rVV10": {"on_each_member's_sign": {"agree": 4, "disagree": 0}, "on_each_pair's_order": {"agree": 5, "disagree": 0, "too_close_to_tell": 1}, "mean_difference": 0.775, "mean_absolute_difference_as_percent_of_the_mean_size": 1.5, "mean_absolute_difference_in_changes_between_members_as_percent_of_their_mean_size": 6.1}, "LDA against r²SCAN+rVV10": {"on_each_member's_sign": {"agree": 4, "disagree": 0}, "on_each_pair's_order": {"agree": 4, "disagree": 0, "too_close_to_tell": 2}, "mean_difference": 2.87, "mean_absolute_difference_as_percent_of_the_mean_size": 5.4, "mean_absolute_difference_in_changes_between_members_as_percent_of_their_mean_size": 26.5}}}, {"quantity": "the polarisation that reverses across the cation planes, in μC/cm²", "methods_and_checks": ["DFT, from structures that the learned potential PET-MAD proposed. Each semilocal functional has its own relaxations, and any other method is a single point on those of r²SCAN+rVV10. The nearest checks against measurements follow, for r²SCAN+rVV10. The polarisation by the tetragonal route, against spontaneous ones inferred from Y-doped HfO2 films: 12% off on 3 values (mark 20%). This met our marks. That polarisation, against √3 times the remanent one of (111) HfO2 films with Ce, Y or Zr: 2.1 times as large on 5 values (mark 20%); the changes are 46% off; 2 of 2 go the right way. This missed our marks. A remanent value counts only the part of a film that is polar and switches."], "members": [{"member": "n = 0 (Zr32O64)", "r²SCAN+rVV10": 66.5, "r²SCAN": 67.8, "PBEsol": 66.2, "LDA": 66.1}, {"member": "n = 1 (Zr30YTaO64)", "r²SCAN+rVV10": 66.7, "r²SCAN": 68.2, "PBEsol": 66.5, "LDA": 66.3}, {"member": "n = 2 (Zr28Y2Ta2O64)", "r²SCAN+rVV10": 66.8, "r²SCAN": 68.3, "PBEsol": 66.6, "LDA": 66.4}, {"member": "n = 4 (Zr24Y4Ta4O64)", "r²SCAN+rVV10": 67.2, "r²SCAN": 69.0, "PBEsol": 67.0, "LDA": 66.6}], "agreement": {"margin": 0.3, "all methods": {"on_each_member's_sign": {"agree": 4, "disagree": 0}, "on_each_pair's_order": {"agree": 1, "disagree": 0, "too_close_to_tell": 5}}, "r²SCAN against r²SCAN+rVV10": {"on_each_member's_sign": {"agree": 4, "disagree": 0}, "on_each_pair's_order": {"agree": 3, "disagree": 0, "too_close_to_tell": 3}, "mean_difference": 1.52, "mean_absolute_difference_as_percent_of_the_mean_size": 2.3, "mean_absolute_difference_in_changes_between_members_as_percent_of_their_mean_size": 68.2}, "PBEsol against r²SCAN+rVV10": {"on_each_member's_sign": {"agree": 4, "disagree": 0}, "on_each_pair's_order": {"agree": 3, "disagree": 0, "too_close_to_tell": 3}, "mean_difference": -0.225, "mean_absolute_difference_as_percent_of_the_mean_size": 0.3, "mean_absolute_difference_in_changes_between_members_as_percent_of_their_mean_size": 13.6}, "LDA against r²SCAN+rVV10": {"on_each_member's_sign": {"agree": 4, "disagree": 0}, "on_each_pair's_order": {"agree": 1, "disagree": 0, "too_close_to_tell": 5}, "mean_difference": -0.45, "mean_absolute_difference_as_percent_of_the_mean_size": 0.7, "mean_absolute_difference_in_changes_between_members_as_percent_of_their_mean_size": 27.3}}}]}